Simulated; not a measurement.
{"formula": "In6TeO12", "space_group": "R-3", "property": "point defect", "of": {"defect": "Sb on Te's site"}, "method": {"name": "HSE06 supercell at one k-point, with the atoms held where r²SCAN left them after a search in PBEsol, and corrected for its size", "program": "VASP 6.6.1, with our DFT code for the band gap and the permittivities, and pydefect 0.10.1 for the correction", "known_error": "Only two deep acceptors' levels were checked, which were 0.06 and 0.13 eV deeper than measured; it binds localised holes less deeply than our study in r²SCAN, by up to 2 eV in the widest gaps."}, "notes": ["Charges from +1 to −1 were calculated, in a supercell of 76 atoms whose images lie 9.5 Å apart. There, at one mean-value k-point, away from Γ, VASP relaxed nine defect structures with PBEsol, and then, with r²SCAN, the best at each charge that the defect held. A relaxation stops, often at its first step in the second functional, once it is predicted to gain under 4 meV more in the first or 8 meV in the second, and that gain is counted. One that runs out of steps may have up to 50 meV left. The size correction (after Kumagai and Oba) uses a static permittivity of 14.0 to 15.0 by axis.", "VASP then ran HSE06 on three of the defect's structures and on the perfect cell, with the atoms held. Those are the states that were stable in r²SCAN or might become so, and the hybrid hasn't tested any other charge. The valence-band top is the perfect cell's highest level, moved by r²SCAN's step from its k-point to the true top, and the gap of 2.9 eV is HSE06's by our DFT code. These values leave out spin–orbit coupling, which hardly changes the ground state's gap.", "This Sb has no valence electron left to give once the defect's charge is −1, so at +1 the further holes are on the host's atoms. Only the nearest neighbours are listed, so longer bonds may be left out.", "The remaining notes are on the crystal's structure and ground state.", "The gap of an oxide of Zn, Cd, In or tetravalent Sn in r²SCAN is often half the real one."], "caution": "Some of these results are doubtful; see the notes after them.", "structure": {"cell": {"a": 9.479, "c": 9.016}, "sites": [["In", "18f", 0.0361, 0.2507, 0.6447], ["Te", "3a", 0, 0, 0], ["O", "18f", 0.0221, 0.2207, 0.3962], ["O", "18f", 0.0272, 0.1839, 0.8842]], "relaxed_in": "r²SCAN", "starting_structure": "a calculated one from the Materials Project"}, "values": {"host_band_gap_eV": 2.87, "stable_charges": null, "transition_levels": [{"charges": "+1/0", "above_valence_band_eV": null, "below_conduction_band_eV": null}, {"charges": "0/-1", "above_valence_band_eV": null, "below_conduction_band_eV": null}]}, "ground_state": {"method": "r²SCAN", "program": "our DFT code", "energy_above_hull_meV_per_atom": 4, "magnetic_order": "none"}, "notes_on_the_results": {"notes": ["As the Fermi level rises through the gap, the defect's charge seems to go from +1 to 0, then −1. (+1/0) isn't settled: at a charge of 0, the study in r²SCAN, with self-interaction taken out, traps its hole, and the hybrid binds it less than that study does, and by under 0.6 eV if at all, on a structure from that study. The charge of +1 may not be stable at all, since the state at a charge of 0 may lie lower. (0/−1) isn't settled: at a charge of 0, the study in r²SCAN, with self-interaction taken out, traps its hole, and the hybrid binds it less than that study does, and by under 0.6 eV if at all, on a structure from that study. Whatever that state's energy, the charges +1 and −1 cross 0.56 eV above the valence-band top and 2.31 eV below the conduction-band bottom, so the acceptor level is at least that deep.", "Counting from the valence-band top, the study from r²SCAN's energies, in the same gap, has (+1/0) unsettled at 0.07 eV; (0/−1) at 0.90 eV. That study's energy at a charge of 0 isn't plain r²SCAN's, whose self-interaction tends to spread a carrier. The trapped hole's energy is taken from its orbital, as calculated in the same structure without that carrier.", "At a charge of −1, it has 6 O at 1.99 Å, where Te had 6 O at 1.94 Å. At a charge of +1, it has 6 O at 1.90 to 2.06 Å, where Te had 6 O at 1.94 Å, and lies 0.3 Å off the site.", "At a charge of +1, HSE06 leaves a force of 1.0 eV/Å, net of any in the perfect cell, on an atom, so that state might gain up to some tenths of an eV by relaxing. With self-interaction taken out, the study in r²SCAN traps a hole 0.90 eV from the valence-band top, at a charge of 0. Methods can differ by half an eV or more on such a carrier, even on one structure.", "These further numbers aren't settled. A state at a charge of 0 isn't counted, since a carrier is bound less than in r²SCAN with its self-interaction taken out. If it is counted, then by HSE06's own states, at +1, 0 and −1, (+1/0) lies 0.53 eV above the valence-band top, and (0/−1) lies 0.60 eV above the valence-band top.", "HSE06 often makes so wide a gap too narrow, by a few tenths of an eV or, in the widest, by over 2 eV, so levels may lie further from one edge or both than is given, and one just inside the true gap may be missed."]}, "run_times": {"this_property": ["Our DFT code, HSE06 single point with band energies (19 atoms, 54 k-points, bands at 2 k-points): 71 s on 16 vCPUs (AMD EPYC).", "Our DFT code, r²SCAN single point with band energies (19 atoms, 100 k-points, bands at 4 k-points): 13 s on 4 vCPUs (AMD EPYC).", "Our DFT code, r²SCAN DFPT Γ-point phonons, permittivity and Born charges with their ground state (19 atoms, 81 k-points, further k-points of its own for the field's response): 58 s on 16 vCPUs (AMD EPYC).", "pydefect, finite-size charge corrections, 16 runs: 2 to 4 s each on 4 vCPUs (AMD EPYC), summing to 45 s.", "Its runs, timed or not, include those on the perfect crystal, and the semilocal search for the defect's structures."]}}